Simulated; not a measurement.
{"formula": "Sr2Zn2Sn", "space_group": "C2/m", "property": "electric field gradients and quadrupole couplings", "method": {"name": "r²SCAN", "program": "dft", "known_error": "In our tests on 74 crystals, 83 quadrupole couplings of various elements lay typically 10% from the measured ones, and within 25% four times in five, though small ones can be far off."}, "notes": ["The gradients are for atoms at rest. Vzz is the tensor's principal value of largest size. A coupling is the size of eQVzz/h, for the isotope's tabulated quadrupole moment Q (Stone, IAEA, INDC(NDS)-0833, 2021). A site's number counts its element's sites in the structure's order.", "Spin–orbit coupling is left out, which can move the gradients at and beside Sn. In our tests it moved some heavy elements' by next to nothing, and Bi's in Bi₂Se₃ by over half."], "caution": "Some of these results are doubtful; see the notes after them.", "structure": {"cell": {"a": 11.445, "b": 4.747, "c": 11.766, "beta": 117.27}, "sites": [["Sr", "4i", 0.0235, 0, 0.3426], ["Sr", "4i", 0.1983, 0, 0.1101], ["Zn", "4i", 0.3677, 0, 0.4482], ["Zn", "4i", 0.4952, 0, 0.1073], ["Sn", "4i", 0.2738, 0, 0.6616]], "relaxed_in": "r²SCAN", "starting_structure": "a calculated one from the Alexandria database"}, "values": {"sites": {"Sr1": {"Vzz_1e21_V_per_m2": 1.75, "asymmetry": 0.18, "isotope": "87Sr", "quadrupole_coupling_size_MHz": 12.9, "highest_NQR_line_MHz": 2.14}, "Sr2": {"Vzz_1e21_V_per_m2": 2.21, "asymmetry": 0.09, "isotope": "87Sr", "quadrupole_coupling_size_MHz": 16.3, "highest_NQR_line_MHz": 2.71}, "Zn1": {"Vzz_1e21_V_per_m2": 4.39, "asymmetry": 0.4, "Vzz_axis": "at 79° to its shortest bond (to Zn)", "isotope": "67Zn", "quadrupole_coupling_size_MHz": 12.9, "highest_NQR_line_MHz": 3.77}, "Zn2": {"Vzz_1e21_V_per_m2": -4.1, "asymmetry": 0.08, "Vzz_axis": "towards a neighbouring Sn", "isotope": "67Zn", "quadrupole_coupling_size_MHz": 12.1, "highest_NQR_line_MHz": 3.63}, "Sn": {"Vzz_1e21_V_per_m2": -1.17, "asymmetry": 0.8}}}, "ground_state": {"method": "r²SCAN", "program": "dft", "energy_above_hull_meV_per_atom": 96, "magnetic_order": "none"}, "notes_on_the_results": {"notes": ["At Sr1, Sr2 and Sn, a coarser mesh of k-points may change the gradient by up to a quarter, or by 0.04 × 10²¹ V/m² where it is small.", "Where the asymmetry is near 1, Vzz's sign and axis say little."]}, "run_times": {"this_property": ["r²SCAN single point with electric field gradients, 2 runs (10 atoms): 21 s (800 k-points) and 43 s (1,512 k-points) on 16 vCPUs (AMD EPYC)."]}}